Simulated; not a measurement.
{"formula": "Sr2WMoO6", "space_group": "P2_1/c", "property": "electronic permittivity and Born charges", "method": {"name": "HSE06 perturbation theory, with the ions held, on the structure from r²SCAN+U (U = 3 eV on W and 2.7 eV on Mo), in its magnetic order", "program": "dft", "known_error": "In our tests of HSE06 on 15 magnetic insulators, beside four in which it gave no value or didn't finish, the electronic permittivity was typically 6% from the measured one, and no crystal's mean error was much over 10%, except in two compounds of Eu, whose values were 20 and 51% too high, but no tested crystal had a moment on a 4d or 5d metal."}, "notes": ["The indices and the reflectance, at normal incidence, hold well below the gap and above the vibrations, and the polarisability is by Clausius and Mossotti's relation. A single permittivity is a mean over directions, and the single index and the reflectance follow from the mean electronic permittivity. The principal indices are listed lowest first, and the birefringence is their spread.", "Tensors have x along a and y in the plane of a and b, and a Born tensor is that of the atom at its site's listed position, with a row for each direction of the field. An element's sites are numbered in the structure's order.", "The structure's stability wasn't tested in HSE06.", "The values leave out spin–orbit coupling.", "The remaining notes are on the crystal's structure and ground state.", "The gap in r²SCAN+U may be too narrow, but a U on Mo or W can also open a gap in a crystal that is really a metal.", "The magnetic orders were compared without spin–orbit coupling, which is strong on W, and can change which is lowest.", "r²SCAN+U can choose the wrong magnetic order, or give one to a crystal that really has none."], "caution": "Some of these results are doubtful; see the notes after them.", "structure": {"cell": {"a": 5.724, "b": 5.74, "c": 9.771, "beta": 126}, "sites": [["Sr", "4e", 0.2574, 0.0242, 0.7499], ["W", "2a", 0, 0, 0], ["Mo", "2d", 0.5, 0, 0.5], ["O", "4e", 0.1783, 0.0083, 0.2381], ["O", "4e", 0.2489, 0.7277, 0.0332], ["O", "4e", 0.3041, 0.216, 0.0318]], "relaxed_in": "r²SCAN+U (U = 3 eV on W and 2.7 eV on Mo)", "starting_structure": "a calculated one from the Alexandria database"}, "values": {"electronic_permittivity": 6.46, "refractive_index": 2.54, "principal_refractive_indices": [2.485, 2.492, 2.646], "birefringence": 0.161, "reflectance_below_the_gap": 0.19, "electronic_polarisability_Å3_per_formula_unit": 20.0, "electronic_permittivity_tensor": [[6.21, 0, 0], [0, 6.18, 0], [0, 0, 7.0]], "born_charges_e": [{"site": "Sr", "mean": 2.63, "tensor": [[2.62, -0.11, 0.06], [-0.14, 2.59, 0], [-0.03, -0.04, 2.66]]}, {"site": "W", "mean": 7.41, "tensor": [[6.68, -0.28, 0.53], [0.36, 6.68, -0.03], [-1.25, 0.23, 8.87]]}, {"site": "Mo", "mean": 3.45, "tensor": [[3.93, -0.12, -0.12], [0.17, 3.93, 0.07], [-0.48, 0.06, 2.5]]}, {"site": "O1", "mean": -2.76, "tensor": [[-1.69, 0, 0.08], [-0.06, -1.52, -0.06], [0.85, -0.17, -5.07]]}, {"site": "O2", "mean": -2.65, "tensor": [[-3.02, 1.67, -0.21], [1.59, -3.3, 0.32], [0.06, 0.11, -1.64]]}, {"site": "O3", "mean": -2.65, "tensor": [[-3.22, -1.62, -0.14], [-1.65, -3.08, -0.15], [-0.01, -0.04, -1.64]]}]}, "ground_state": {"method": "r²SCAN+U", "program": "dft", "energy_above_hull_meV_per_atom": 0, "magnetic_order": "antiferromagnetic"}, "notes_on_the_results": {"notes": ["Where the gap without exact exchange is narrow or closed, as it is here, HSE06's electronic permittivity can be far off.", "The remaining notes are on the crystal's structure and ground state.", "The lowest calculated mixture of competing phases rests on the fitted energy of Mo, with which that metal's compounds are usually off by 0.1 eV for each of its atoms, and seldom by over 0.3. Alloys and other metal-rich compounds of Mo are left out in r²SCAN+U, and one of them might lower the mixture."]}, "run_times": {"this_property": ["HSE06 single point (20 atoms, 36 k-points, spin-polarised): 9.8 min on 16 vCPUs (Intel Xeon).", "HSE06 DFPT permittivity and Born charges with their ground state (20 atoms, 36 k-points, further k-points of its own for the field's response, spin-polarised): 24 min on 32 vCPUs (Intel Xeon).", "Together these used 16 vCPU-hours."]}}